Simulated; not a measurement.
{"step": "HF* + O* → OH* + F*", "face": "η₂-CuAl(001)", "about": "Part of a network of reactions for the thermal atomic layer deposition of CuAl on itself. The slab was cut from the crystal at rev-vdW-DF2's lattice (a = 12.064, b = 4.085, c = 6.914 Å), and is 11.3 Å thick, with its lowest 70% of atoms held and Al and Cu outermost. That cell is monoclinic, with β = 124.9°. In rev-vdW-DF2 it had the lowest surface energy of 43 endings of 6 low-index faces that aren't polar, each in its smallest cell, at chemical potentials midway between those of the film's equilibria with its two neighbouring solids. In rev-vdW-DF2's tests of this slab with Cl, CO and an adatom, a finer k-mesh than the energies' moved an energy of adsorption by up to 0.02 eV (1.6%), a wider cell (where the site was the same) by 0.01 eV (1.1%), and more held layers by 0.05 eV (3.6%), where the percentages are of those energies' mean size. The film is taken to be this form of the crystal, though it may grow in another, or be amorphous.", "method": "Plane-wave PAW DFT in our DFT code. rev-vdW-DF2 made the structures and vibrations, from starts that learned potentials proposed, and r²SCAN+rVV10, optB88-vdW and RPBE are single points on those structures. optB88-vdW is close kin to rev-vdW-DF2, so their agreement shows little, and RPBE has no dispersion, so it binds large fragments too weakly. A star marks what is adsorbed. Each fragment is alone in its cell on a clean face, where a film that grows is crowded and rough. Energies are electronic, with no zero-point energy unless they say so. The slab is Al60Cu55, with its lowest 80 atoms held, in a cell of 1.23 nm² by 27.5 Å, with a dipole correction. Its k-mesh is 2×2 shifted for structures and 3×3 shifted for energies, which are extrapolated from a Gaussian smearing of 0.2 eV. Each energy had a search for lower electronic states. rev-vdW-DF2's also tested for a magnet, and the other methods have spin only where it found one. Wavenumbers are with the slab held still, so by the reduced mass the stretch of a bond to one of its atoms is too low, by up to about half where that atom is much the lighter. Reactants and products are each at their lowest found, and apart, from runs that aren't among those timed here. Atoms count as bonded within 1.22 times the sum of their covalent radii plus 0.1 Å, and hollows of different stacking aren't told apart.", "search": "The learned potential PET-MAD began 18 scans and 40 guesses with the bonds half made, and refined the lowest, which it also tried at 24 other places. Another learned potential climbed from 32 copies of the lowest tops. DFT tried 2 of the lowest paths, and a lower one may exist. Moves between sites and conformers are taken to be faster than the step. One calculator jumped between all these structures, which is the likely cause of any warning on its trajectory's energy.", "known_errors": ["Against 15 barriers of small molecules on Ru, Rh, Ir and NiAl, derived from measurements (three are those of functionals that match molecular beams, one of them RPBE), the mean absolute error was 0.41 eV (46% of the mean size) in rev-vdW-DF2, 0.50 (55%) in r²SCAN+rVV10, 0.35 (39%) in optB88-vdW and 0.16 (18%) in RPBE. On average rev-vdW-DF2 put the 7 from the gas 0.56 eV (77%) too low, the 5 splittings on the surface 0.29 eV (31%) too low and the 3 recombinations 0.28 eV (22%) too high. In rev-vdW-DF2, 29 differences between them of over 0.2 eV (0.87 on average) were 58% off, and 86% had the right sign. So rev-vdW-DF2 missed our pass mark (0.2 eV and 25%, with differences under 50% off and 85% right in sign). RPBE met it. Trends between faces are barely tested. No measured case had a halogen, a precursor or a large ligand, or was on Mo or a silicide.", "A random 162 steps were searched again on PET-MAD alone, about three times as hard and from another seed. In rev-vdW-DF2 its top was over 0.1 eV lower (about 14% of a typical barrier) in 24, and that much higher in 11. Only 10 of the lower ones were converged saddles that lead to the products, and those were at most 0.5 eV lower.", "As a test of the program alone, VASP made r²SCAN+rVV10 single points on the same structures for 1099 steps of smaller fragments without spin. Its barriers differed from our DFT code's by a mean 0.004 eV (0.6% of their mean size), and by at most 0.03."], "outcome": "The top is a saddle that was converged on DFT's forces, with a negative curvature along its mode. DFT relaxations from its two sides gave the structures before and after it. Those could stop at 0.05 eV/Å, so either may be a shelf and no true minimum.", "top_above_the_reactants_eV": {"rev-vdW-DF2": 0.08, "r²SCAN+rVV10": 0.05, "optB88-vdW": 0.06, "RPBE": 0.09, "range": "0.04 eV, of values near zero (0.03 eV without RPBE)"}, "reaction_energy_eV": {"rev-vdW-DF2": -1.65, "r²SCAN+rVV10": -1.76, "optB88-vdW": -1.69, "RPBE": -1.69, "range": "0.11 eV, 6% of their mean size (0.11 eV without RPBE)", "signs": "agree"}, "rates": {"about": "By transition-state theory, at kT/h over the highest in free energy of the top and the two sides, with no tunnelling, diffusion or count of equivalent paths. Where two fragments meet, a constant is per site, and is to be multiplied by both coverages. The adsorbate's atoms vibrate harmonically on a rigid slab, with imaginary modes and those under 50 cm⁻¹ raised to that, which understates the entropy of what is loosely bound.", "°C": [200, 300, 400], "forward": {"rev-vdW-DF2_zero_point_change_to_the_top_eV": 0.01, "rev-vdW-DF2_prefactor_over_the_top_at_300_°C_per_s": "6.3e+12", "log10_rate_constant_per_s": {"rev-vdW-DF2": [11.8, 12.0, 12.2], "r²SCAN+rVV10": [12.1, 12.3, 12.4], "optB88-vdW": [12.0, 12.1, 12.3], "RPBE": [11.7, 12.0, 12.1], "range": [0.4, 0.3, 0.3], "range_without_RPBE": [0.3, 0.3, 0.2]}}, "backward": {"rev-vdW-DF2_zero_point_change_to_the_top_eV": -0.06, "rev-vdW-DF2_prefactor_over_the_top_at_300_°C_per_s": "5.1e+12", "log10_rate_constant_per_s": {"rev-vdW-DF2": [-5.1, -2.0, 0.2], "r²SCAN+rVV10": [-6.0, -2.7, -0.4], "optB88-vdW": [-5.4, -2.2, 0.0], "RPBE": [-5.7, -2.4, -0.2], "range": [0.9, 0.7, 0.6], "range_without_RPBE": [0.9, 0.7, 0.6]}}}, "in_rev-vdW-DF2": {"apart": {"HF*": "F to 1 Al", "O*": "O to 2 Al", "F*": "F to 1 Al", "OH*": "O to 2 Al"}, "along_the_path": {"before": {"eV_against_the_top_on_the_structures_mesh": -0.05, "parting_F1–H2_Å": 1.01, "forming_H2–O3_Å": 3.17, "bonded": "F to 1 Al; O to 2 Al"}, "top": {"eV_against_the_top_on_the_structures_mesh": 0.0, "parting_F1–H2_Å": 0.97, "forming_H2–O3_Å": 2.66, "bonded": "F to 1 Al; O to 2 Al"}, "after": {"eV_against_the_top_on_the_structures_mesh": -1.88, "parting_F1–H2_Å": 1.91, "forming_H2–O3_Å": 0.99, "bonded": "F to 1 Al; O to 2 Al"}}, "at_the_top": {"bonds_to_the_slab_Å": {"F1–Al(s)": [2.07], "O3–Al(s)": [1.78, 1.78]}, "own_bonds_Å": {"F1–H2": 0.97}, "bader_charge_e": -1.77, "bader_charges_e": {"F1": -0.81, "H2": 0.67, "O3": -1.63}, "work_function_eV": {"clean": 4.09, "with_it": 4.3}, "largest_move_of_a_slab_atom_Å": 0.58, "wavenumbers_cm-1": "307i 118 144 175 203 454 568 630 3227", "structure_Å": "F1 0.00 0.00 1.89; H2 0.17 0.93 1.69; O3 -2.17 2.14 1.26; Al(s) -0.47 -0.79 0.03; Al(s) -0.93 2.86 0.21; Al(s) -3.55 1.48 0.35"}}, "run_times": ["a search for a fragment's poses with the learned potential PET-MAD (117 atoms): 230 s on 16 vCPUs (AMD EPYC).", "a search for a step's saddles with the learned potential PET-MAD (118 atoms): 1,452 s on 16 vCPUs (AMD EPYC).", "rev-vdW-DF2 search for a saddle and its ends in our DFT code, with the learned potential PET-MAD choosing the steps, 2 runs (118 atoms): 309 to 1,807 s each on 16 vCPUs (Intel Xeon).", "rev-vdW-DF2 relaxation of a slab in our DFT code (115 atoms): 109 s on 16 vCPUs (Intel Xeon).", "rev-vdW-DF2 single point on a slab in our DFT code, with a search for lower electronic states, 3 runs (115 to 118 atoms): 61 to 926 s each on 16 vCPUs (Intel Xeon).", "r²SCAN+rVV10 single point on a slab in our DFT code, with a search for lower electronic states, 2 runs (115 to 118 atoms): 171 to 224 s each on 16 vCPUs (AMD EPYC).", "optB88-vdW single point on a slab in our DFT code, with a search for lower electronic states, 2 runs (115 to 118 atoms): 67 to 266 s each on 16 vCPUs (AMD EPYC, Intel Xeon).", "RPBE single point on a slab in our DFT code, with a search for lower electronic states, 2 runs (115 to 118 atoms): 43 to 63 s each on 16 vCPUs (AMD EPYC).", "searches for saddles and their ends with a learned potential, and not DFT (118 atoms): 29 s on one shared H100.", "rev-vdW-DF2 force constants of an adsorbate by finite differences in our DFT code (118 atoms): 331 s on 16 vCPUs (AMD EPYC)."]}